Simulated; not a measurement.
{"formula": "Fr2Pb2Ge2O7", "space_group": "P-3m1", "property": "refractive index and optical absorption", "method": {"name": "r²SCAN by independent particles, moved to HSE06's gap, without excitons, local fields, phonons or spin–orbit coupling", "program": "dft", "known_error": "In our tests on 54 crystals with direct gaps over 1.2 eV, it missed the refractive index measured below the gap by 3% on average, while Abbe numbers were about a quarter too high, and absorption near the edge was often only half the measured."}, "notes": ["If p, d or f levels of Pb form a band edge, spin–orbit coupling mixes them, which can shrink the spread between polarisations.", "The remaining notes are on the crystal's structure and ground state.", "Nearly all the compounds of Fr from which the hull is built are copies of like elements' compounds, so a missing competing phase is likelier than usual.", "The gap in r²SCAN is typically 20 to 30% too narrow, by our tests."], "caution": "Some of these results are doubtful; see the notes after them.", "values": {"refractive_index_at_long_wavelengths": 1.88, "electronic_permittivity": 3.55, "refractive_index_at_589_nm": 1.93, "refractive_index_at_589_nm_by_polarisation": {"across c": 1.95, "along c": 1.9}, "birefringence_at_long_wavelengths": 0.039, "birefringence_at_589_nm": 0.049, "abbe_number": 25, "onset_of_direct_absorption_at_1_per_μm_eV": 4.52, "onset_above_band_gap_eV": 0.1, "onset_of_direct_absorption_at_10_per_μm_eV": 4.61, "direct_absorption_at_589_nm_per_μm": 0, "efficiency_of_an_ideal_solar_cell_0.5_μm_thick_by_direct_absorption_percent": 0.0}, "structure": {"cell": {"a": 5.959, "c": 8.832}, "sites": [["Fr", "2d", "1/3", "2/3", 0.4032], ["Pb", "2d", "1/3", "2/3", 0.8852], ["Ge", "2c", 0, 0, 0.2007], ["O", "1a", 0, 0, 0], ["O", "6i", 0.1609, 0.8391, 0.7364]], "relaxed_in": "r²SCAN", "starting_structure": "a guess, made by putting other elements into another crystal's structure, with its cell estimated from like compounds, by learned potentials and a fit to DFT's volumes"}, "ground_state": {"method": "r²SCAN", "program": "dft", "energy_above_hull_meV_per_atom": 0, "magnetic_order": "none"}, "notes_on_the_results": {"notes": ["Every transition is moved up by 0.67 eV, which makes the least direct gap 4.52 eV, as in HSE06. The band gap in HSE06 is 4.42 eV, and without phonons nothing is absorbed between the two.", "The transition across r²SCAN's least direct gap, at K, is allowed: its Kane energy 2|p|²/m is 2.15 eV, as a mean over polarisations (3.2 across c and 0.00 along c). That is summed over the 2 transitions within about 0.03 eV of the lowest.", "Some polarisation reaches 1 per μm at 4.52 eV, and at 4.88 eV all of them do, a spread of 0.36 eV. By axis, it is first reached at 4.52 eV across c and 4.88 eV along c.", "Up to 12 eV, the mean ε₂, smoothed by 0.1 eV, has peaks of 4.1 at 6.2 eV, 3.1 at 7.4 eV and 2.7 at 10.1 eV.", "Spin–orbit coupling, which is left out, narrows the least direct gap by 0.07 eV, and may move the onsets by as much.", "The onsets share the error of HSE06's gap. In our tests on crystals other than halides to which it gave 4 to 6 eV, HSE06 missed 14 measured band gaps by 0.4 eV on average, nearly always too narrow, and 28 edges of absorption by as much, either way."]}, "run_times": {"this_property": ["HSE06 single point with band energies, 2 runs (13 atoms, 36 k-points): 16 s (bands at 1 k-point) and 25 s (bands at 6 k-points) on 16 vCPUs.", "r²SCAN single point with independent-particle optics, 2 runs (13 atoms, 72 k-points): 14 s (1 k-point for the optics, 28 empty bands) and 4.0 min (52 empty bands, k·p interpolation between the k-points) on 4 vCPUs.", "Together these used 28 vCPU-minutes."]}}